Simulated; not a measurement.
{"material": "Re(0001) on WO₃(001) (monoclinic tungsten trioxide structure)", "family": "metal films on oxides and halides", "design": {"metal": "Re(0001)", "substrate": "WO3(001)"}, "interface": "Re(0001) on WO₃(001) (monoclinic tungsten trioxide structure)", "metal_structure": "hcp", "model": "A clean film on a clean face, at 0 K. It is strained to a common cell with at least six of its atoms to a layer, and never to a smaller one or a multiple of that, even where the two lattices match, so it usually meets the face at many different sites. The work of adhesion is the work to part them, or twice the metal's surface energy if that is less. The contact angle follows from it by the Young–Dupré equation.", "method": "r²SCAN+rVV10 with PAW at 450 eV, in the DFT code. The learned potential PET-MAD searched for the face's reconstruction and the film's placing, and DFT relaxed the lowest that it found, with the ceramic's lower half held and the film's outer layers rigid. There is no dipole correction. Each material's crystal and surface energy, and an insulator's band edges, were calculated once beforehand, and aren't among this design's timed runs.", "check_against_measurements": {"summary": "The work of adhesion was compared with published wetting, mostly read at second hand (Harding 1970, Ogino 1973, Li 1992, Gladkikh 2015, and others). Nearly all is of liquid drops, whose works were divided by 0.78, the median ratio of the liquids' measured tensions to the calculated surface energies. On 46 pairs, changes were 0.73 J/m² off, against 0.84 for predicting none, but changes of substrate alone were no better than predicting none, and Fe, Co and Ni on silica came out about 1 J/m² too low. So the least change is supported only for a change of metal. A single contact angle, fitted to all pairs, does better, at 0.60. Pairs that reacted in the laboratory were left out, though some are allowed here, such as Ti on MgO. The angle was not scored, and the height and the barrier are unchecked. Three pairs that were found later, on Y₂O₃ and BaTiO₃, were missed by 0.4 to 0.6 J/m², and leave those figures nearly as they are. Only 16 of the listed crystals were compared, so the rest are unchecked, as are films of Sb, Bi and compounds.", "properties": {"work of adhesion": {"bar": "missed, with an error in a change of 0.73 J/m² where at most 0.45 was allowed, and 73% of signs right where 80% were needed", "least_change_taken_as_resolved": "0.8 J/m²"}}, "failed": {"a work of adhesion's change between two substrates": "an error in a change of 0.68 J/m², against a bar of 0.45 and 0.60 for predicting no change"}}, "known_limit": "The work to part is the strained film's, while the metal's surface energy is the unstrained one. The contact angle, the cap on the work of adhesion and any interface energy therefore mix the two, and may be biased where the strain changes the film's area by over 5%, as it does in this cell. The size of that bias wasn't calculated.", "warnings": ["A barrier below about 1 eV may be no barrier at all, since r²SCAN's Fermi level stops near its own conduction edge, which lies up to 0.8 eV below HSE06's.", "There is no Hubbard U, and no spin unless the metal is a magnet, so electrons that pass to the oxide's cations are poorly described."], "caution": "Some of these results are doubtful; see the notes after them.", "work_of_adhesion_J_per_m2": 1.78, "work_to_part_J_per_m2": 1.78, "work_to_part_before_sides_relax_J_per_m2": 4.94, "work_to_part_by_PET_MAD_J_per_m2": 1.48, "given_back_as_sides_relax_J_per_m2": {"film": 0.21, "ceramic": 2.95}, "contact_angle_degrees": 116, "metal_surface_energy_J_per_m2": 3.21, "ceramic_surface_energy_mean_of_both_faces_J_per_m2": 0.64, "first_layer_above_highest_ceramic_atom_angstrom": 1.03, "first_layer_to_nearest_ceramic_atom": {"Re–O": {"least_angstrom": 1.99, "mean_angstrom": 2.1, "film_atoms": 15, "film_atoms_near_the_least": 14, "near_means_within_angstrom": 0.35}, "Re–W": {"least_angstrom": 2.58, "mean_angstrom": 3.15, "film_atoms": 15, "film_atoms_near_the_least": 4, "near_means_within_angstrom": 0.35}}, "in_the_top_angstrom_of_a_cell_of_the_bare_face": "2 O", "area_angstrom2": 108.2, "film_principal_strains": [0.0575, 0.0393], "angle_as_laid_between_film_shortest_in_plane_bond_and_face_shortest_repeat_degrees": 0.0, "k_mesh": [3, 3, 1], "electron_barrier_with_HSE06_edges_eV": 0.11, "ceramic_HSE06_gap_on_its_mesh_eV": 3.1, "barrier_range_over_the_middle_atoms_eV": 1.23, "barrier_definition": "The bulk's HSE06 conduction edge, lined up on the electrostatic potential at the slab's middle atoms, less the slab's r²SCAN+rVV10 Fermi level. The range is the span of those atoms' line-ups. That span is between single sites of a thin, relaxed slab, and isn't the mean's error. In 173 test designs the innermost atoms alone moved the mean by at most about 0.25 eV.", "bulk_HSE06_and_r2SCAN_edges_seconds_on_16_CPUs": 1172, "crystals": ["WO₃ is indexed in P21/c, with a = 7.277 Å, b = 7.432 Å, c = 10.402 Å, β = 132.9°, as DFT relaxed it. It started from the Crystallography Open Database's entry 2106382, which PET-MAD relaxed first."], "structure_relaxed_by_PET_MAD": {"cell_angstrom": [[7.277, 7.432, 0.0], [-7.277, 7.432, 0.0], [0.0, 0.0, 33.985]], "elements": ["O", "O", "O", "O", "O", "O", "O", "O", "O", "O", "W", "W", "W", "W", "O", "O", "O", "O", "W", "W", "W", "W", "O", "O", "O", "O", "O", "O", "O", "O", "O", "O", "O", "O", "O", "O", "O", "O", "O", "O", "O", "O", "W", "W", "W", "W", "O", "O", "O", "O", "W", "W", "W", "W", "O", "O", "O", "O", "O", "O", "O", "O", "O", "O", "O", "O", "O", "O", "O", "O", "O", "O", "O", "O", "W", "W", "W", "W", "O", "O", "O", "O", "W", "W", "W", "W", "O", "O", "O", "O", "O", "O", "O", "O", "O", "O", "O", "O", "O", "O", "O", "O", "O", "O", "O", "O", "W", "W", "W", "W", "O", "O", "O", "O", "W", "W", "W", "W", "O", "O", "O", "O", "O", "O", "O", "O", "O", "O", "Re", "Re", "Re", "Re", "Re", "Re", "Re", "Re", "Re", "Re", "Re", "Re", "Re", "Re", "Re", "Re", "Re", "Re", "Re", "Re", "Re", "Re", "Re", "Re", "Re", "Re", "Re", "Re", "Re", "Re", "Re", "Re", "Re", "Re", "Re", "Re", "Re", "Re", "Re", "Re", "Re", "Re", "Re", "Re", "Re", "Re", "Re", "Re", "Re", "Re", "Re", "Re", "Re", "Re", "Re", "Re", "Re", "Re", "Re", "Re"], "positions_angstrom": [[2.496, 3.862, 5.516], [2.496, 11.294, 5.516], [-1.732, 7.724, 5.5], [5.544, 7.724, 5.5], [-1.263, 13.036, 7.262], [-1.263, 5.604, 7.262], [-6.833, 7.631, 7.166], [0.443, 7.631, 7.166], [0.349, 3.53, 7.195], [0.349, 10.962, 7.195], [-1.361, 11.325, 7.898], [-1.361, 3.893, 7.898], [2.147, 7.356, 7.901], [-5.13, 7.356, 7.901], [-4.841, 9.203, 7.266], [2.436, 9.203, 7.266], [1.993, 5.554, 7.687], [-5.284, 5.554, 7.687], [2.249, 3.606, 7.164], [2.249, 11.038, 7.164], [-1.467, 7.596, 7.158], [5.81, 7.596, 7.158], [4.001, 7.247, 7.718], [-3.275, 7.247, 7.718], [-3.218, 11.347, 7.767], [-3.218, 3.915, 7.767], [-1.582, 9.389, 7.661], [-1.582, 1.956, 7.661], [-1.061, 11.522, 9.584], [-1.061, 4.09, 9.584], [-5.382, 7.621, 9.588], [1.895, 7.621, 9.588], [6.154, 7.292, 9.467], [-1.122, 7.292, 9.467], [1.942, 3.378, 9.484], [1.942, 10.81, 9.484], [2.492, 5.518, 11.187], [-4.784, 5.518, 11.187], [-3.168, 10.898, 11.165], [-3.168, 3.466, 11.165], [-3.206, 7.716, 11.188], [4.07, 7.716, 11.188], [2.287, 7.246, 11.736], [-4.99, 7.246, 11.736], [-1.389, 11.308, 11.767], [-1.389, 3.876, 11.767], [-1.064, 9.367, 11.24], [-1.064, 1.935, 11.24], [-1.672, 13.096, 11.728], [-1.672, 5.664, 11.728], [-1.348, 7.587, 11.164], [5.929, 7.587, 11.164], [2.243, 3.537, 11.184], [2.243, 10.969, 11.184], [0.48, 4.001, 11.773], [0.48, 11.433, 11.773], [0.415, 7.172, 11.783], [-6.862, 7.172, 11.783], [-5.231, 9.245, 11.741], [2.046, 9.245, 11.741], [2.609, 7.055, 13.41], [-4.668, 7.055, 13.41], [-1.644, 10.941, 13.427], [-1.644, 3.508, 13.427], [2.61, 3.924, 13.506], [2.61, 11.356, 13.506], [-1.642, 7.81, 13.523], [5.634, 7.81, 13.523], [-1.112, 13.05, 15.138], [-1.125, 5.605, 15.054], [-6.71, 7.653, 15.246], [0.553, 7.652, 15.078], [0.504, 3.434, 15.089], [0.48, 10.901, 15.13], [-1.28, 11.328, 15.693], [-1.305, 3.849, 15.376], [2.335, 7.275, 15.506], [-4.947, 7.294, 15.844], [-4.645, 9.162, 15.217], [2.612, 9.22, 15.194], [2.064, 5.486, 15.66], [-5.202, 5.508, 15.732], [2.38, 3.534, 15.16], [2.334, 11.015, 15.163], [-1.329, 7.623, 15.191], [5.967, 7.591, 15.193], [4.18, 7.16, 15.71], [-3.084, 7.17, 15.817], [-3.145, 11.352, 15.782], [-3.133, 3.927, 15.738], [-1.474, 9.346, 15.745], [-1.489, 1.905, 15.718], [-0.97, 11.571, 17.409], [-0.884, 4.076, 17.254], [-5.189, 7.539, 17.587], [2.124, 7.668, 17.342], [6.293, 7.208, 17.474], [-0.762, 7.077, 17.265], [2.014, 3.129, 17.357], [1.911, 10.835, 17.396], [1.973, 5.49, 18.738], [-5.267, 5.399, 19.571], [-3.124, 11.422, 19.015], [-3.137, 3.98, 18.748], [-3.05, 7.482, 18.814], [4.2, 7.123, 19.137], [2.389, 7.302, 19.156], [-4.742, 7.312, 19.713], [-1.262, 11.049, 19.55], [-1.286, 3.742, 18.976], [-1.226, 9.373, 18.651], [-1.414, 1.915, 18.981], [-0.81, 12.997, 19.746], [-1.206, 5.684, 19.618], [-1.21, 7.502, 18.875], [6.132, 7.405, 19.201], [2.342, 3.664, 18.964], [2.334, 10.994, 19.066], [0.464, 3.554, 19.804], [0.631, 10.627, 19.876], [0.476, 7.658, 19.851], [-6.627, 7.772, 19.798], [-4.657, 9.481, 19.912], [2.779, 9.231, 19.614], [2.48, 6.321, 20.97], [-3.441, 6.243, 20.89], [-1.836, 8.689, 20.851], [-1.934, 3.654, 20.934], [-3.499, 17.721, 22.014], [-1.756, 20.341, 21.934], [-0.32, 22.722, 21.971], [-1.929, 15.342, 22.076], [-0.305, 17.801, 21.996], [0.961, 20.26, 22.057], [-4.815, 15.495, 22.074], [-0.626, 12.888, 21.919], [0.847, 15.295, 21.904], [2.467, 17.678, 22.0], [-3.346, 12.776, 22.044], [-6.336, 17.889, 21.993], [2.231, 12.816, 21.858], [3.835, 15.349, 22.053], [5.307, 17.794, 22.0], [-3.393, 16.186, 24.144], [-1.922, 18.659, 24.052], [-0.471, 21.119, 24.063], [-1.938, 13.668, 24.074], [-0.47, 16.171, 24.051], [0.992, 18.62, 24.083], [2.435, 21.119, 24.118], [-0.502, 11.221, 24.038], [0.93, 13.674, 23.999], [2.389, 16.121, 24.085], [3.858, 18.612, 24.086], [-6.323, 16.205, 24.079], [-4.852, 18.674, 24.031], [-3.398, 21.069, 24.06], [5.359, 16.139, 24.142], [-3.399, 17.825, 26.26], [-1.944, 20.303, 26.26], [-0.489, 22.78, 26.26], [-1.944, 15.348, 26.26], [-0.489, 17.825, 26.26], [0.967, 20.303, 26.26], [-4.855, 15.348, 26.26], [-0.489, 12.87, 26.26], [0.967, 15.348, 26.26], [2.422, 17.825, 26.26], [-3.399, 12.87, 26.26], [-6.31, 17.825, 26.26], [2.422, 12.87, 26.26], [3.877, 15.348, 26.26], [5.333, 17.825, 26.26], [-3.399, 16.174, 28.485], [-1.944, 18.651, 28.485], [-0.489, 21.129, 28.485], [-1.944, 13.696, 28.485], [-0.489, 16.174, 28.485], [0.967, 18.651, 28.485], [2.422, 21.129, 28.485], [-0.489, 11.219, 28.485], [0.967, 13.696, 28.485], [2.422, 16.174, 28.485], [3.878, 18.651, 28.485], [-6.31, 16.174, 28.485], [-4.855, 18.651, 28.485], [-3.399, 21.129, 28.485], [5.333, 16.174, 28.485]]}, "structure_relaxed_by_DFT": {"cell_angstrom": [[7.277, 7.432, 0.0], [-7.277, 7.432, 0.0], [0.0, 0.0, 33.985]], "elements": ["O", "O", "O", "O", "O", "O", "O", "O", "O", "O", "W", "W", "W", "W", "O", "O", "O", "O", "W", "W", "W", "W", "O", "O", "O", "O", "O", "O", "O", "O", "O", "O", "O", "O", "O", "O", "O", "O", "O", "O", "O", "O", "W", "W", "W", "W", "O", "O", "O", "O", "W", "W", "W", "W", "O", "O", "O", "O", "O", "O", "O", "O", "O", "O", "O", "O", "O", "O", "O", "O", "O", "O", "O", "O", "W", "W", "W", "W", "O", "O", "O", "O", "W", "W", "W", "W", "O", "O", "O", "O", "O", "O", "O", "O", "O", "O", "O", "O", "O", "O", "O", "O", "O", "O", "O", "O", "W", "W", "W", "W", "O", "O", "O", "O", "W", "W", "W", "W", "O", "O", "O", "O", "O", "O", "O", "O", "O", "O", "Re", "Re", "Re", "Re", "Re", "Re", "Re", "Re", "Re", "Re", "Re", "Re", "Re", "Re", "Re", "Re", "Re", "Re", "Re", "Re", "Re", "Re", "Re", "Re", "Re", "Re", "Re", "Re", "Re", "Re", "Re", "Re", "Re", "Re", "Re", "Re", "Re", "Re", "Re", "Re", "Re", "Re", "Re", "Re", "Re", "Re", "Re", "Re", "Re", "Re", "Re", "Re", "Re", "Re", "Re", "Re", "Re", "Re", "Re", "Re"], "positions_angstrom": [[2.496, 3.862, 5.516], [2.496, 11.294, 5.516], [-1.732, 7.724, 5.5], [5.544, 7.724, 5.5], [-1.263, 13.036, 7.262], [-1.263, 5.604, 7.262], [-6.833, 7.631, 7.166], [0.443, 7.631, 7.166], [0.349, 3.53, 7.195], [0.349, 10.962, 7.195], [-1.361, 11.325, 7.898], [-1.361, 3.893, 7.898], [2.147, 7.356, 7.901], [-5.13, 7.356, 7.901], [-4.841, 9.203, 7.266], [2.436, 9.203, 7.266], [1.993, 5.554, 7.687], [-5.284, 5.554, 7.687], [2.249, 3.606, 7.164], [2.249, 11.038, 7.164], [-1.467, 7.596, 7.158], [5.81, 7.596, 7.158], [4.001, 7.247, 7.718], [-3.275, 7.247, 7.718], [-3.218, 11.347, 7.767], [-3.218, 3.915, 7.767], [-1.582, 9.389, 7.661], [-1.582, 1.956, 7.661], [-1.061, 11.522, 9.584], [-1.061, 4.09, 9.584], [-5.382, 7.621, 9.588], [1.895, 7.621, 9.588], [6.154, 7.292, 9.467], [-1.122, 7.292, 9.467], [1.942, 3.378, 9.484], [1.942, 10.81, 9.484], [2.492, 5.518, 11.187], [-4.784, 5.518, 11.187], [-3.168, 10.898, 11.165], [-3.168, 3.466, 11.165], [-3.206, 7.716, 11.188], [4.07, 7.716, 11.188], [2.287, 7.246, 11.736], [-4.99, 7.246, 11.736], [-1.389, 11.308, 11.767], [-1.389, 3.876, 11.767], [-1.064, 9.367, 11.24], [-1.064, 1.935, 11.24], [-1.672, 13.096, 11.728], [-1.672, 5.664, 11.728], [-1.348, 7.587, 11.164], [5.929, 7.587, 11.164], [2.243, 3.537, 11.184], [2.243, 10.969, 11.184], [0.48, 4.001, 11.773], [0.48, 11.433, 11.773], [0.415, 7.172, 11.783], [-6.862, 7.172, 11.783], [-5.231, 9.245, 11.741], [2.046, 9.245, 11.741], [2.609, 7.055, 13.41], [-4.668, 7.055, 13.41], [-1.644, 10.941, 13.427], [-1.644, 3.508, 13.427], [2.61, 3.924, 13.506], [2.61, 11.356, 13.506], [-1.642, 7.81, 13.523], [5.634, 7.81, 13.523], [-1.076, 13.037, 15.137], [-1.111, 5.582, 15.043], [-6.715, 7.667, 15.21], [0.56, 7.679, 15.159], [0.506, 3.419, 15.075], [0.482, 10.865, 15.089], [-1.252, 11.293, 15.725], [-1.291, 3.819, 15.42], [2.334, 7.301, 15.666], [-4.967, 7.301, 15.826], [-4.627, 9.169, 15.192], [2.64, 9.197, 15.158], [2.042, 5.503, 15.711], [-5.213, 5.501, 15.738], [2.4, 3.551, 15.169], [2.34, 11.005, 15.164], [-1.334, 7.598, 15.196], [5.966, 7.544, 15.18], [4.175, 7.122, 15.689], [-3.107, 7.163, 15.794], [-3.13, 11.384, 15.792], [-3.125, 3.924, 15.738], [-1.495, 9.333, 15.768], [-1.493, 1.879, 15.744], [-0.885, 11.523, 17.406], [-0.881, 4.069, 17.266], [-5.269, 7.601, 17.556], [2.269, 7.76, 17.446], [6.218, 7.052, 17.43], [-0.872, 7.04, 17.222], [2.01, 3.121, 17.277], [1.909, 10.692, 17.298], [2.371, 5.504, 18.626], [-5.28, 5.351, 19.32], [-3.041, 11.252, 19.02], [-3.123, 3.914, 18.656], [-3.124, 7.327, 18.748], [4.403, 7.195, 19.766], [2.445, 7.254, 19.338], [-4.751, 7.202, 19.629], [-1.249, 11.023, 19.681], [-1.267, 3.784, 19.018], [-1.283, 9.29, 18.78], [-1.246, 1.865, 18.915], [-0.877, 12.914, 19.813], [-1.32, 5.63, 19.614], [-1.237, 7.462, 18.87], [6.168, 7.424, 19.122], [2.384, 3.632, 18.892], [2.354, 10.936, 18.961], [0.582, 3.863, 19.629], [0.663, 10.515, 19.816], [0.57, 7.482, 19.525], [-6.65, 7.591, 19.848], [-4.791, 9.419, 19.848], [2.927, 9.289, 19.658], [2.297, 6.015, 20.958], [-3.587, 5.986, 20.877], [-1.965, 8.232, 20.901], [-2.009, 3.388, 20.89], [-3.66, 17.367, 21.9], [-1.926, 20.036, 21.957], [-0.514, 22.412, 22.084], [-2.207, 14.95, 21.993], [-0.528, 17.426, 22.05], [0.783, 19.898, 22.002], [-5.054, 15.111, 22.101], [-0.721, 12.635, 21.924], [0.731, 15.006, 21.937], [2.278, 17.381, 21.968], [-3.522, 12.437, 22.05], [-6.451, 17.614, 21.949], [2.14, 12.537, 21.903], [3.714, 15.047, 22.054], [5.197, 17.5, 21.924], [-3.523, 15.848, 24.048], [-2.114, 18.304, 24.018], [-0.633, 20.756, 24.075], [-2.088, 13.364, 24.064], [-0.658, 15.798, 24.035], [0.834, 18.287, 24.063], [2.257, 20.764, 24.075], [-0.645, 10.864, 23.99], [0.786, 13.349, 24.027], [2.246, 15.812, 24.061], [3.67, 18.297, 24.054], [-6.491, 15.889, 24.116], [-4.986, 18.34, 23.992], [-3.535, 20.721, 24.016], [5.207, 15.821, 24.114], [-3.552, 17.492, 26.253], [-2.097, 19.97, 26.253], [-0.641, 22.447, 26.253], [-2.097, 15.015, 26.253], [-0.641, 17.492, 26.253], [0.814, 19.97, 26.253], [-5.007, 15.015, 26.253], [-0.641, 12.538, 26.253], [0.814, 15.015, 26.253], [2.269, 17.492, 26.253], [-3.552, 12.538, 26.253], [-6.463, 17.492, 26.253], [2.269, 12.538, 26.253], [3.725, 15.015, 26.253], [5.18, 17.492, 26.253], [-3.552, 15.841, 28.478], [-2.097, 18.318, 28.478], [-0.641, 20.796, 28.478], [-2.097, 13.363, 28.478], [-0.641, 15.841, 28.478], [0.814, 18.318, 28.478], [2.269, 20.796, 28.478], [-0.641, 10.886, 28.478], [0.814, 13.363, 28.478], [2.269, 15.841, 28.478], [3.725, 18.318, 28.478], [-6.463, 15.841, 28.478], [-5.007, 18.318, 28.478], [-3.552, 20.796, 28.478], [5.18, 15.841, 28.478]]}, "notes_on_the_results": {"warnings": ["This interface has reacted: the film has pulled 1 O out of place, breaking each one's shortest bond to the ceramic. So these works are not those of an intact interface.", "Relaxed from where they part, the two sides would give 2.14 J/m². The work to part is less, since a side lies lower when it's relaxed as it was first made.", "The ceramic itself would cleave for less than the work of adhesion, at 1.28 J/m²."]}, "run_times": ["search of a film's placings with PET-MAD (188 atoms): 482 s on 16 vCPUs (AMD EPYC).", "r²SCAN+rVV10 relaxation of a slab, 6 runs (60 to 188 atoms): 48 to 3,804 s each on 16 vCPUs (AMD EPYC, Intel Xeon).", "r²SCAN+rVV10 levels of a slab (188 atoms): 218 s on 16 vCPUs (Intel Xeon)."]}